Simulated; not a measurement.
{"formula": "MgIn2Se4", "space_group": "P-1", "property": "refractive index and optical absorption", "method": {"name": "r²SCAN+rVV10 by independent particles, moved to HSE06's gap, without excitons, local fields, phonons or spin–orbit coupling", "program": "dft", "known_error": "In our tests on 54 crystals with direct gaps over 1.2 eV, it missed the refractive index measured below the gap by 3% on average, while Abbe numbers were about a quarter too high, and absorption near the edge was often only half the measured."}, "notes": ["Local fields would lower the index and the absorption most for light polarised perpendicular to its layers. In our tests on four layered semiconductors, that index less the one within the layers was 0.2 to 0.6 too high, so a large birefringence may be half the real one, and a small one many times too small or of the wrong sign.", "The onsets share the error of HSE06's gap. In our tests on 150 semiconductors to which it gave 1 to 4 eV, HSE06 missed the measured gap by 0.3 eV on average, and was up to about 1 eV too narrow in ionic ones.", "The remaining notes are on the crystal's structure and ground state.", "The gap in r²SCAN+rVV10 is typically 20 to 30% too narrow, by our tests."], "caution": "Some of these results are doubtful; see the notes after them.", "values": {"refractive_index_at_long_wavelengths": 2.52, "electronic_permittivity": 6.36, "refractive_index_at_589_nm": 2.83, "refractive_index_at_589_nm_by_polarisation": {"at 14° from a": 2.76, "at 14° from b": 2.79, "nearly perpendicular to the ab plane": 2.94}, "birefringence_at_long_wavelengths": 0.087, "birefringence_at_589_nm": 0.177, "abbe_number": null, "onset_of_direct_absorption_at_1_per_μm_eV": 2.06, "onset_above_band_gap_eV": 0.23, "onset_of_direct_absorption_at_10_per_μm_eV": 3.05, "direct_absorption_at_589_nm_per_μm": 1.6, "efficiency_of_an_ideal_solar_cell_0.5_μm_thick_by_direct_absorption_percent": 18.6}, "structure": {"cell": {"a": 7.057, "b": 8.151, "c": 13.489, "alpha": 81.2, "beta": 84.95, "gamma": 89.98}, "sites": [["Mg", "2i", 0.1322, 0.1986, 0.2014], ["Mg", "2i", 0.2491, 0.374, 0.499], ["In", "2i", 0.1393, 0.6992, 0.2029], ["In", "2i", 0.2393, 0.8762, 0.5002], ["In", "2i", 0.3706, 0.0465, 0.7993], ["In", "2i", 0.3702, 0.5559, 0.7954], ["Se", "2i", 0.0991, 0.6473, 0.395], ["Se", "2i", 0.1057, 0.1551, 0.3922], ["Se", "2i", 0.1842, 0.779, 0.8811], ["Se", "2i", 0.1861, 0.2811, 0.8799], ["Se", "2i", 0.3109, 0.9724, 0.1181], ["Se", "2i", 0.3127, 0.4677, 0.1198], ["Se", "2i", 0.3987, 0.598, 0.603], ["Se", "2i", 0.401, 0.1011, 0.6057]], "relaxed_in": "r²SCAN+rVV10", "starting_structure": "a calculated one from the Alexandria database"}, "ground_state": {"method": "r²SCAN+rVV10", "program": "dft", "energy_above_hull_meV_per_atom": 0, "magnetic_order": "none"}, "notes_on_the_results": {"notes": ["Every transition is moved up by 0.43 eV, which makes the least direct gap 1.98 eV, as in HSE06. The band gap in HSE06 is 1.83 eV, and without phonons nothing is absorbed between the two.", "The transition across r²SCAN+rVV10's least direct gap, at Γ, is allowed: its Kane energy 2|p|²/m is 1.59 eV, as a mean over polarisations. Another strong transition lies only 0.08 eV higher, and isn't counted.", "Some polarisation reaches 1 per μm at 2.01 eV, and at 2.10 eV all of them do, a spread of 0.09 eV. The first polarisation lies at 23° from a and the last nearly perpendicular to the ab plane, 89° apart.", "Up to 9 eV, the mean ε₂, smoothed by 0.1 eV, has peaks of 9.0 at 5.1 eV and 8.9 at 6.6 eV.", "Light of 589 nm lies above the direct gap, so the index there is the real part of a complex one, which we haven't tested and which can change fast with the wavelength. The mean index rises by 0.1592 from 656 to 486 nm, for an Abbe number of 11.5, which doesn't count, since the crystal absorbs at or near those wavelengths.", "Sunlight (AM1.5G) offers 18.7 mA/cm² above the band gap of 1.83 eV, of which a film 500 nm thick on a mirror, with no reflection at its front, absorbs 13.2 by direct transitions. With only the radiative loss of a perfect absorber with that gap, a film's efficiency would be 18.6%."]}, "run_times": {"this_property": ["HSE06 single point with band energies (28 atoms, 12 k-points, bands at 9 k-points): 88 s on 32 vCPUs (Intel Xeon).", "r²SCAN+rVV10 single point with independent-particle optics (28 atoms, 24 k-points, 336 bands, k·p interpolation between the k-points): 3.3 min on 16 vCPUs (Intel Xeon).", "r²SCAN+rVV10 single point with independent-particle optics (28 atoms, 24 k-points, 1 k-point for the optics, 51 empty bands): 83 s on 16 vCPUs (Intel Xeon).", "Together these used 2.0 vCPU-hours."]}}